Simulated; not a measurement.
{"step": "CH3OH* → CH2OH* + H*", "covered_by": "PF3*, 3 in the cell, or 2.9 a nm²", "face": "Ir(111)", "about": "Part of a network of reactions for the thermal atomic layer deposition of Ir on itself. The slab was cut from the crystal at rev-vdW-DF2's lattice (a = 3.859 Å), and is 11.1 Å thick, with its lowest 67% of atoms held. In rev-vdW-DF2's tests of this slab with Cl, CO and an adatom, a finer k-mesh than the energies' moved an energy of adsorption by up to 0.02 eV (1.0%), a wider cell (where the site was the same) by 0.05 eV (2.3%), and more held layers by 0.06 eV (2.9%), where the percentages are of those energies' mean size.", "method": "Plane-wave PAW DFT in our DFT code. rev-vdW-DF2 made the structures and vibrations, from starts that learned potentials proposed, and r²SCAN+rVV10, optB88-vdW and RPBE are single points on those structures. optB88-vdW is close kin to rev-vdW-DF2, so their agreement shows little. RPBE has no dispersion, so it binds large fragments too weakly, to the slab and to each other. A star marks what is adsorbed. Energies are electronic, with no zero-point energy unless they say so. PET-MAD ran with D3 dispersion. The slab is Ir96, with its lowest 64 atoms held, in a cell of 1.03 nm² by 27.5 Å, with a dipole correction. Its k-mesh is 2×2 shifted for structures and 3×3 shifted for energies, which are extrapolated from a Gaussian smearing of 0.2 eV. Each energy had a search for lower electronic states. rev-vdW-DF2's also tested for a magnet, and the other methods have spin only where it found one. In a bond or a structure the slab's atoms are marked (s) and the layer's (l), and z is from the slab's highest atom under the layer alone. Atoms count as bonded within 1.22 times the sum of their covalent radii plus 0.1 Å, and hollows of different stacking aren't told apart. Wavenumbers are with the slab held still, so by the reduced mass the stretch of a bond to one of its atoms is too low, by up to about half where that atom is much the lighter. The layer is held still too, so the stretch of a heavy atom's bond to one of its light atoms can be several times too low. The layer's copies are spectators, and whatever the equation names is added to them. Every structure has that same count, which stay whole on the slab but are arranged anew, and its energy is taken against the layer alone, as its own search arranged it, which needn't be the lowest way. What is added can squeeze the spectators into the rest of a small cell, which can cost more than on a wide face at this coverage. Only a metal atom that is added, bare or in a complex, may bond to spectators, and not if one of its ligands is their like. Any other bond to one counts as another species, and so as another step. Whether such a layer would form, or last at a process's temperature, isn't tested here. Each reactant and product is at its lowest found, in a cell of its own with the whole layer.", "the_layer_alone_in_rev-vdW-DF2": {"copies_by_their_bonds": {"P to 1 Ir": 3}}, "search": "The learned potential PET-MAD began 18 scans and 40 guesses with the bonds half made, tried tops in 112 further arrangements of the spectators, and refined the lowest. DFT tried 3 of its lowest paths, and a lower one may exist. Moves between sites, of the spectators too, are taken to be faster than the step.", "known_errors": ["Against 15 barriers of small molecules on Ru, Rh, Ir and NiAl, derived from measurements (three are those of functionals that match molecular beams, one of them RPBE), the mean absolute error was 0.41 eV (46% of the mean size) in rev-vdW-DF2, 0.50 (55%) in r²SCAN+rVV10, 0.35 (39%) in optB88-vdW and 0.16 (18%) in RPBE. On average rev-vdW-DF2 put the 7 from the gas 0.56 eV (77%) too low, the 5 splittings on the surface 0.29 eV (31%) too low and the 3 recombinations 0.28 eV (22%) too high. In rev-vdW-DF2, 29 differences between them of over 0.2 eV (0.87 on average) were 58% off, and 86% had the right sign. So rev-vdW-DF2 missed our pass mark (0.2 eV and 25%, with differences under 50% off and 85% right in sign). RPBE met it. Trends between faces are barely tested. No measured case had a halogen, a precursor or a large ligand, or was on Mo or a silicide.", "That check is of clean faces. Among spectators only two values were checked, water's binding among O on Ru and CO's barrier to burning among O on Rh (with 0.44 of a layer, against the measured 0.5), and the mean absolute error was 0.18 eV (20% of the mean size) in rev-vdW-DF2, 0.33 (37%) in r²SCAN+rVV10, 0.18 (21%) in optB88-vdW and 0.27 (30%) in RPBE. These are too few for a pass.", "A lower arrangement may exist. A fragment that is no step's reactant has seldom had such a start.", "Of 161 random states and tops on covered faces, a search twice as long from another seed found one lower by over 0.1 eV for 29 (18%), by 1.12 eV at most, and only a higher one for 25. It found one for 1 of the 2 that had none.", "In 14 random cases with no spin in the narrower cells, VASP's r²SCAN+rVV10 gave the saddles' heights over their two ends within 0.008 eV of this program's on average (1.0% of their mean size), and 0.04 eV at worst."], "outcome": "The top is a saddle that was converged on DFT's forces, with a negative curvature along its mode. DFT relaxations from its two sides gave the structures before and after it. Those could stop at 0.05 eV/Å, so either may be a shelf and no true minimum.", "top_above_the_reactants_eV": {"covered": {"rev-vdW-DF2": 0.76, "r²SCAN+rVV10": 0.78, "optB88-vdW": 0.85, "RPBE": 0.82, "range": "0.09 eV, 11% of their mean size (0.09 eV without RPBE)"}, "clean": {"rev-vdW-DF2": 0.72, "r²SCAN+rVV10": 0.75, "optB88-vdW": 0.81, "RPBE": 0.75}}, "top_above_the_free_molecule_eV": {"covered": {"rev-vdW-DF2": 0.0, "r²SCAN+rVV10": -0.15, "optB88-vdW": 0.02, "RPBE": 0.79, "range": "0.94 eV, 392% of their mean size (0.17 eV without RPBE)", "signs": "differ, but only by RPBE's"}, "clean": {"rev-vdW-DF2": 0.02, "r²SCAN+rVV10": -0.15, "optB88-vdW": 0.08, "RPBE": 0.71}}, "top_above_the_products_eV": {"covered": {"rev-vdW-DF2": 0.94, "r²SCAN+rVV10": 1.04, "optB88-vdW": 0.99, "RPBE": 0.81, "range": "0.23 eV, 24% of their mean size (0.10 eV without RPBE)"}, "clean": {"rev-vdW-DF2": 0.95, "r²SCAN+rVV10": 1.07, "optB88-vdW": 0.97, "RPBE": 0.76}}, "reaction_energy_eV": {"covered": {"rev-vdW-DF2": -0.19, "r²SCAN+rVV10": -0.27, "optB88-vdW": -0.14, "RPBE": 0.01, "range": "0.28 eV, 184% of their mean size (0.13 eV without RPBE)", "signs": "too near zero to tell"}, "clean": {"rev-vdW-DF2": -0.22, "r²SCAN+rVV10": -0.32, "optB88-vdW": -0.16, "RPBE": -0.01}}, "rise_of_the_top_from_the_clean_face_eV": {"rev-vdW-DF2": -0.02, "r²SCAN+rVV10": 0.0, "optB88-vdW": -0.06, "RPBE": 0.09, "range": "0.15 eV, of values near zero (0.06 eV without RPBE)", "signs": "differ, but only by RPBE's"}, "rates": {"about": "By transition-state theory, at kT/h over the highest in free energy of the top and the two sides, with no tunnelling, diffusion or count of equivalent paths. Where two fragments meet, a constant is per site, and is to be multiplied by both coverages. The adsorbate's atoms vibrate harmonically on a rigid slab, with imaginary modes and those under 50 cm⁻¹ raised to that, which understates the entropy of what is loosely bound. They leave out the layer's own vibrations and the entropy of its arrangements.", "°C": [200, 300, 400], "forward": {"rev-vdW-DF2_zero_point_change_to_the_top_eV": -0.16, "rev-vdW-DF2_prefactor_over_the_top_at_300_°C_per_s": "5.3e+12", "log10_rate_constant_per_s": {"rev-vdW-DF2": [6.3, 7.5, 8.3], "r²SCAN+rVV10": [6.2, 7.4, 8.2], "optB88-vdW": [5.4, 6.7, 7.7], "RPBE": [5.7, 7.0, 7.9], "range": [0.9, 0.8, 0.6], "range_without_RPBE": [0.9, 0.8, 0.6]}}, "backward": {"rev-vdW-DF2_zero_point_change_to_the_top_eV": -0.04, "rev-vdW-DF2_prefactor_over_the_top_at_300_°C_per_s": "4.4e+13", "log10_rate_constant_per_s": {"rev-vdW-DF2": [4.0, 5.7, 7.0], "r²SCAN+rVV10": [3.0, 4.9, 6.2], "optB88-vdW": [3.5, 5.4, 6.6], "RPBE": [5.4, 6.9, 8.0], "range": [2.4, 2.0, 1.8], "range_without_RPBE": [1.0, 0.8, 0.8]}}, "from_the_gas": {"about": "Of an ideal gas that is trapped at every collision, and then either leaves or takes this step, on 15 sites a nm². It assumes a free way to where the path begins, which may be a ready hole in the layer, so the real chance may be orders of magnitude lower.", "collisions_per_site_and_s_at_10_Pa": [14000.0, 13000.0, 12000.0], "log10_chance_per_collision_if_the_way_in_is_free": {"rev-vdW-DF2": [-2.8, -2.8, -2.8], "r²SCAN+rVV10": [-1.3, -1.6, -1.7], "optB88-vdW": [-3.1, -3.1, -3.0], "RPBE": [-11.2, -9.8, -8.8], "range": [9.9, 8.2, 7.1], "range_without_RPBE": [1.8, 1.5, 1.3]}}}, "in_rev-vdW-DF2": {"apart": {"CH3OH*": "O to 1 Ir", "CH2OH*": "C to 1 Ir; O to 1 Ir", "H*": "H to 1 Ir"}, "along_the_path": {"before": {"eV_against_the_top_on_the_structures_mesh": -0.69, "parting_C1–H2_Å": 1.1, "bonded": "O to 1 Ir"}, "top": {"eV_against_the_top_on_the_structures_mesh": 0.0, "parting_C1–H2_Å": 1.53, "bonded": "C to 1 Ir; H to 1 Ir"}, "after": {"eV_against_the_top_on_the_structures_mesh": -0.43, "parting_C1–H2_Å": 2.25, "bonded": "C to 1 Ir; H to 2 Ir"}}, "at_the_top": {"bonds_to_the_slab_Å": {"C1–Ir(s)": [2.38], "H2–Ir(s)": [1.66]}, "own_bonds_Å": {"C1–H3": 1.09, "C1–H4": 1.1, "C1–O5": 1.37, "O5–H6": 0.98}, "bader_charge_e": 0.15, "bader_charges_e": {"C1": 0.47, "H2": 0.02, "H3": 0.08, "H4": 0.08, "O5": -1.05, "H6": 0.55}, "work_function_eV": {"the_layer_alone": 5.55, "with_it": 5.34}, "wavenumbers_cm-1": "802i 67 91 137 181 358 437 517 762 1034 1115 1170 1340 1417 1903 2978 3044 3482", "to_the_nearest_spectators_Å": ["H6–F(l) 2.54", "H4–F(l) 2.69", "O5–F(l) 3.42"], "structure_Å": "C1 0.00 0.00 2.30; H2 1.03 -0.37 1.23; H3 -1.07 -0.23 2.30; H4 0.56 -0.75 2.88; O5 0.35 1.26 2.73; H6 -0.26 1.91 2.32; Ir(s) 0.04 -0.18 -0.08; F(l) -2.73 1.85 2.93; F(l) 3.09 -1.65 2.92; F(l) 1.40 4.51 2.93"}}, "doubts": ["The barrier to getting through the layer from the gas has no estimate here, and may be what limits this step."], "run_times": ["a search for a fragment's layers with the learned potential PET-MAD (128 atoms): 2,328 s on 16 vCPUs (AMD EPYC).", "anneals by molecular dynamics, and relaxations with a learned potential, and not DFT (108 atoms): 124 s on one shared H100.", "relaxations with a learned potential, and not DFT (108 atoms): 2 s on one shared H100.", "rev-vdW-DF2 relaxation of a slab in our DFT code, 5 runs (108 atoms): 72 to 129 s each on 16 vCPUs (AMD EPYC).", "rev-vdW-DF2 single point on a slab in our DFT code, with a search for lower electronic states, 3 runs (108 to 114 atoms): 36 to 459 s each on 16 vCPUs (AMD EPYC).", "a search for a fragment's poses with the learned potential PET-MAD (102 atoms): 256 s on 16 vCPUs (AMD EPYC).", "a search for a step's saddles with the learned potential PET-MAD, 2 runs (102 to 114 atoms): 1,053 to 1,976 s each on 16 vCPUs (AMD EPYC, Intel Xeon).", "a search for a fragment's poses among spectators with the learned potential PET-MAD (114 atoms): 745 s on 16 vCPUs (Intel Xeon).", "rev-vdW-DF2 search for a saddle and its ends in our DFT code, with the learned potential PET-MAD choosing the steps (114 atoms): 2,251 s on 16 vCPUs (Intel Xeon).", "r²SCAN+rVV10 single point on a slab in our DFT code, with a search for lower electronic states, 2 runs (108 to 114 atoms): 253 to 876 s each on 16 vCPUs (AMD EPYC, Intel Xeon).", "optB88-vdW single point on a slab in our DFT code, with a search for lower electronic states, 2 runs (108 to 114 atoms): 64 to 185 s each on 16 vCPUs (AMD EPYC, Intel Xeon).", "RPBE single point on a slab in our DFT code, with a search for lower electronic states, 2 runs (108 to 114 atoms): 71 to 208 s each on 16 vCPUs (AMD EPYC, Intel Xeon).", "rev-vdW-DF2 force constants of an adsorbate by finite differences in our DFT code (114 atoms): 1,278 s on 16 vCPUs (Intel Xeon)."]}